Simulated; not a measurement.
{"formula": "Rb2LiCuH4", "space_group": "Fddd", "property": "relaxed structure and formation energy", "method": {"name": "r²SCAN", "program": "dft", "known_error": "On compounds other than oxides and halides in our tests, it missed measured formation enthalpies by 0.06 eV per atom and volumes by 1.6% on average. Its competing phases and elements may have used any of our builds. Put on one zero, their energies agreed within 0.13 meV per atom in nine of ten, but about one magnetic run in fifty ended in another state."}, "notes": ["A learned potential took the relaxation's first steps, and DFT finished it. No distortion of lower symmetry was looked for, except any that an order of spins or orbitals brings, so the crystal may be unstable against one.", "The hull is built from a list of measured and predicted phases of these elements, in the same method. Most of those were relaxed by a learned potential and then loosely by DFT, which in a few left the potential's cell as it was.", "In our tests the cohesive energies of 22 transition metals missed by 0.4 eV per atom on average, and a compound carries its elements' errors in proportion.", "The formation energy leaves out zero-point energy, which matters with so much hydrogen.", "The formation energy is relative to bcc Rb, bcc Li, fcc Cu and H₂ molecules.", "Our list of phases has no other structure of this formula, so none was compared.", "The gap in r²SCAN is typically 20 to 30% too narrow, by our tests."], "values": {"formation_energy_eV_per_atom": -0.278, "energy_above_hull_meV_per_atom": 0, "cohesive_energy_eV_per_atom": 2.32, "band_gap_eV": 2.45, "gap_is_direct": true, "least_direct_gap_eV": 2.45, "density_g_per_cm3": 2.89, "volume_Å3_per_atom": 17.62, "magnetic_order": "none", "dimensions_of_bonding": 3, "is_polar": false, "nearest_neighbours_Å": {"Cu–H": 1.66, "Li–H": 1.86, "Rb–H": 3.01}, "neighbours": {"Rb": "8 H at 3.01 to 3.24 Å", "Li": "4 H at 1.86 Å [LiH₄, with angles of 89, 119 and 123°]", "Cu": "4 H at 1.66 Å [CuH₄ tetrahedron, angles 103 to 115°]", "H": "1 Cu at 1.66 Å, 1 Li at 1.86 Å and 4 Rb at 3.01 to 3.24 Å"}, "shortest_distances_of_other_pairs_Å": {"Li–Cu": 2.35, "Rb–Li": 3.49, "Rb–Cu": 3.49, "Rb–Rb": 3.69}, "lowest_mixture_of_other_formulas": [{"formula": "RbCuH2", "space_group": "Fddd", "share_of_atoms": 0.5, "formation_energy_eV_per_atom": -0.194, "structure_is_by_analogy": true}, {"formula": "LiH", "space_group": "Fm-3m", "share_of_atoms": 0.25, "formation_energy_eV_per_atom": -0.468, "structure_is_from": "the Materials Project"}, {"formula": "RbH", "space_group": "Fm-3m", "share_of_atoms": 0.25, "formation_energy_eV_per_atom": -0.257, "structure_is_from": "the Materials Project"}], "energy_above_that_mixture_meV_per_atom": 0}, "structure": {"origin_choice": 2, "cell": {"a": 4.706, "b": 11.464, "c": 20.906}, "sites": [["Rb", "16g", 0.125, 0.125, 0.2978], ["Li", "8a", 0.125, 0.125, 0.125], ["Cu", "8b", 0.125, 0.125, 0.625], ["H", "32h", 0.0933, 0.2924, 0.8325]], "relaxed_in": "r²SCAN", "before_relaxation": {"source": "a calculated one from the Alexandria database", "space_group": "Fddd", "origin_choice": 2, "cell": {"a": 4.753, "b": 11.596, "c": 21.072}, "sites": [["Rb", "16g", 0.125, 0.125, 0.2984], ["Li", "8a", 0.125, 0.125, 0.125], ["Cu", "8b", 0.125, 0.125, 0.625], ["H", "32h", 0.0954, 0.2922, 0.8328]]}}, "notes_on_the_results": {"notes": ["Through its 4 H, Li shares edges with 2 Cu. Through its 4 H, Cu shares edges with 2 Li. That count leaves out Rb.", "The relaxed crystal is itself among the listed phases, one from Alexandria.", "No moments survive from a start with parallel spins.", "The band gap is direct, at a point near k = (0.49, 0, 0). Here k is in the reciprocal axes of the conventional cell."]}, "run_times": {"relaxation_and_ground_state": ["The learned potential PET-MAD, first guess at the structure, which DFT may not use (16 atoms): 12 s on 4 vCPUs (Intel Xeon).", "r²SCAN single point, 2 runs (16 atoms): 12 s (48 k-points, spin-polarised) and 16 s (160 k-points) on 4 vCPUs (AMD EPYC).", "r²SCAN relaxation (16 atoms, 48 k-points, 6 steps): 17 s on 4 vCPUs (AMD EPYC).", "r²SCAN single point with band energies (16 atoms, 48 k-points, bands at 72 k-points): 6 s on 16 vCPUs (AMD EPYC).", "r²SCAN single point with band energies (16 atoms, 48 k-points, bands at 9 k-points): 10 s on 4 vCPUs (AMD EPYC).", "Together these used 6.1 vCPU-minutes."]}}